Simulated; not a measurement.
{"formula": "Zr5ZnSb9", "space_group": "P4/n", "property": "relaxed structure and formation energy", "method": {"name": "r²SCAN", "program": "dft", "known_error": "On compounds other than oxides and halides in our tests, it missed measured formation enthalpies by 0.06 eV per atom and volumes by 1.6% on average. Its competing phases and elements may have used any of our builds. Put on one zero, their energies agreed within 0.13 meV per atom in nine of ten, but about one magnetic run in fifty ended in another state."}, "notes": ["A learned potential took the relaxation's first steps, and DFT finished it. No distortion of lower symmetry was looked for, except any that an order of spins or orbitals brings, so the crystal may be unstable against one.", "The values with spin–orbit coupling rest on a further run, with no atom moved. All the others leave it out.", "The hull is built from a list of measured and predicted phases of these elements, in the same method. Most of those were relaxed by a learned potential and then loosely by DFT, which in a few left the potential's cell as it was.", "In our tests the cohesive energies of 22 transition metals missed by 0.4 eV per atom on average, and a compound carries its elements' errors in proportion.", "The states at the Fermi level are averaged over about 0.1 eV.", "A label such as Zr1 counts that element's sites, in the structure's order.", "The formation energy is relative to ω-Zr (lower in r²SCAN than its usual form), hcp Zn and rhombohedral Sb.", "Our list of phases has no other structure of this formula, so none was compared."], "values": {"formation_energy_eV_per_atom": -0.616, "energy_above_hull_meV_per_atom": 7, "cohesive_energy_eV_per_atom": 4.14, "band_gap_eV": 0.0, "states_at_fermi_level_per_eV_per_atom": 0.3, "unenhanced_sommerfeld_coefficient_mJ_per_K2_per_mol_of_atoms": 0.72, "density_g_per_cm3": 7.62, "volume_Å3_per_atom": 23.49, "magnetic_order": "none", "formation_energy_with_spin_orbit_eV_per_atom": -0.618, "band_gap_with_spin_orbit_eV": 0.0, "states_at_fermi_level_with_spin_orbit_per_eV_per_atom": 0.3, "dimensions_of_bonding": 3, "is_polar": false, "nearest_neighbours_Å": {"Zn–Sb": 2.68, "Zr–Sb": 2.99}, "neighbours": {"Zr1": "9 Sb (4 at 3.05, 1 at 3.06 and 4 at 3.09 Å)", "Zr2": "8 Sb at 2.99 to 3.15 Å and 1 Zn at 3.08 Å", "Zn": "4 Sb at 2.68 Å and 4 Zr at 3.08 Å", "Sb1": "5 Zr (4 at 3.05 and 1 at 3.06 Å) and 4 Sb at 3.46 Å", "Sb2": "1 Zn at 2.68 Å, 3 Sb (1 at 2.92 and 2 at 2.97 Å) and 4 Zr at 2.99 to 3.15 Å", "Sb3": "5 Zr at 3.01 to 3.08 Å and 4 Sb (1 at 3.46, 2 at 3.49 and 1 at 3.51 Å)"}, "shortest_distances_of_other_pairs_Å": {"Zr–Zr": 4.0}, "lowest_mixture_of_other_formulas": [{"formula": "Zr4ZnSb7", "space_group": "P4bm", "share_of_atoms": 0.8, "formation_energy_eV_per_atom": -0.62, "structure_is_by_analogy": true}, {"formula": "ZrSb2", "space_group": "Pnnm", "share_of_atoms": 0.2, "formation_energy_eV_per_atom": -0.637, "structure_is_from": "the Materials Project"}], "energy_above_that_mixture_meV_per_atom": 7}, "structure": {"origin_choice": 2, "cell": {"a": 8.973, "c": 8.755}, "sites": [["Zr", "2c", 0.25, 0.25, 0.258], ["Zr", "8g", 0.0492, 0.6477, 0.2648], ["Zn", "2a", 0.25, 0.75, 0], ["Sb", "2c", 0.25, 0.25, 0.6076], ["Sb", "8g", 0.0342, 0.1593, -0.0004], ["Sb", "8g", 0.051, 0.6504, 0.617]], "relaxed_in": "r²SCAN", "before_relaxation": {"source": "a guess, made by putting other elements into another crystal's structure, and relaxing or resizing it with learned potentials", "space_group": "P4/n", "origin_choice": 2, "cell": {"a": 9.015, "c": 8.689}, "sites": [["Zr", "2c", 0.25, 0.25, 0.2565], ["Zr", "8g", 0.0451, 0.6461, 0.2658], ["Zn", "2a", 0.25, 0.75, 0], ["Sb", "2c", 0.25, 0.25, 0.6111], ["Sb", "8g", 0.0327, 0.1604, 0.0003], ["Sb", "8g", 0.0529, 0.6529, 0.6192]]}}, "notes_on_the_results": {"notes": ["The relaxed crystal is itself among the listed phases, one built by analogy with a form of Zr₅NiSb₉.", "No lower state came from starting with parallel spins."]}, "run_times": {"relaxation_and_ground_state": ["The learned potential PET-MAD, first guess at the structure, which DFT may not use (30 atoms): 19 s on 4 vCPUs (AMD EPYC).", "r²SCAN single point, 5 runs (30 atoms): from 13 s (54 k-points, light settings) to 23 s (128 k-points) on 16 vCPUs (Intel Xeon), summing to 93 s.", "r²SCAN relaxation (30 atoms, 54 k-points, 6 steps): 19 s on 16 vCPUs (AMD EPYC).", "r²SCAN single point with band energies (30 atoms, 72 k-points, bands at 51 k-points): 55 s on 16 vCPUs (Intel Xeon).", "r²SCAN single point with density of states (30 atoms, 36 k-points, 288-point k-mesh for the density of states): 33 s on 16 vCPUs (Intel Xeon).", "r²SCAN+SOC single point with density of states (30 atoms, 36 k-points, 288-point k-mesh for the density of states): 1.9 min on 16 vCPUs (Intel Xeon).", "Together these used 86 vCPU-minutes."]}}